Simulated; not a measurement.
{"step": "RuO(OH)* + H* → RuO* + H2O*", "face": "CsCl-type RuSi(110)", "about": "Part of a network of reactions for the thermal atomic layer deposition of RuSi on itself. The slab was cut from the crystal at rev-vdW-DF2's lattice (a = 2.931 Å), and is 6.3 Å thick, with its lowest 50% of atoms held and Ru and Si outermost. In rev-vdW-DF2 it had the lowest surface energy of 8 endings of 5 low-index faces that aren't polar, each in its smallest cell, at chemical potentials midway between those of the film's equilibria with its two neighbouring solids. In rev-vdW-DF2's tests of this slab with Cl, CO and an adatom, a finer k-mesh than the energies' moved an energy of adsorption by up to 0.03 eV (1.5%), a wider cell (where the site was the same) by 0.02 eV (1.1%), and more held layers by 0.04 eV (2.2%), where the percentages are of those energies' mean size. The film is taken to be this form of the crystal, though it may grow in another, or be amorphous.", "method": "Plane-wave PAW DFT in our DFT code. rev-vdW-DF2 made the structures and vibrations, from starts that learned potentials proposed, and r²SCAN+rVV10, optB88-vdW and RPBE are single points on those structures. optB88-vdW is close kin to rev-vdW-DF2, so their agreement shows little, and RPBE has no dispersion, so it binds large fragments too weakly. A star marks what is adsorbed. Each fragment is alone in its cell on a clean face, where a film that grows is crowded and rough. Energies are electronic, with no zero-point energy unless they say so. The slab is Ru32Si32, with its lowest 32 atoms held, in a cell of 0.97 nm² by 22.5 Å, with a dipole correction. Its k-mesh is 2×2 shifted for structures and 3×3 for energies, which are extrapolated from a Gaussian smearing of 0.2 eV. Each energy had a search for lower electronic states. rev-vdW-DF2's also tested for a magnet, and the other methods have spin only where it found one. Wavenumbers are with the slab held still, so by the reduced mass the stretch of a bond to one of its atoms is too low, by up to about half where that atom is much the lighter. Reactants and products are each at their lowest found, and apart, from runs that aren't among those timed here. Atoms count as bonded within 1.22 times the sum of their covalent radii plus 0.1 Å, and hollows of different stacking aren't told apart.", "search": "The learned potential PET-MAD began 36 scans and 80 guesses with the bonds half made, and refined the lowest. Another learned potential climbed from 32 copies of the lowest tops. DFT tried 2 of the lowest paths, and a lower one may exist. Moves between sites and conformers are taken to be faster than the step. One calculator jumped between all these structures, which is the likely cause of any warning on its trajectory's energy.", "known_errors": ["Against 15 barriers of small molecules on Ru, Rh, Ir and NiAl, derived from measurements (three are those of functionals that match molecular beams, one of them RPBE), the mean absolute error was 0.41 eV (46% of the mean size) in rev-vdW-DF2, 0.50 (55%) in r²SCAN+rVV10, 0.35 (39%) in optB88-vdW and 0.16 (18%) in RPBE. On average rev-vdW-DF2 put the 7 from the gas 0.56 eV (77%) too low, the 5 splittings on the surface 0.29 eV (31%) too low and the 3 recombinations 0.28 eV (22%) too high. In rev-vdW-DF2, 29 differences between them of over 0.2 eV (0.87 on average) were 58% off, and 86% had the right sign. So rev-vdW-DF2 missed our pass mark (0.2 eV and 25%, with differences under 50% off and 85% right in sign). RPBE met it. Trends between faces are barely tested. No measured case had a halogen, a precursor or a large ligand, or was on Mo or a silicide.", "In all 26 whole reactions that were checked against tabulated enthalpies (of metal halides, carbonyls and RuO₄), all four methods put the way from the gaseous precursor to the film too far uphill, by a mean 1.6 to 1.9 eV a molecule (47% to 57% of the mean size). Their spread doesn't show this error, and how it's shared among the steps is unknown.", "A random 162 steps were searched again on PET-MAD alone, about three times as hard and from another seed. In rev-vdW-DF2 its top was over 0.1 eV lower (about 14% of a typical barrier) in 24, and that much higher in 11. Only 10 of the lower ones were converged saddles that lead to the products, and those were at most 0.5 eV lower.", "As a test of the program alone, VASP made r²SCAN+rVV10 single points on the same structures for 1099 steps of smaller fragments without spin. Its barriers differed from our DFT code's by a mean 0.004 eV (0.6% of their mean size), and by at most 0.03."], "outcome": "The top is a saddle that was converged on DFT's forces, with a negative curvature along its mode. DFT relaxations from its two sides gave the structures before and after it. Those could stop at 0.05 eV/Å, so either may be a shelf and no true minimum. It's the highest point of a path of several stages, not all of which DFT followed.", "top_above_the_reactants_eV": {"r²SCAN+rVV10": 1.4, "optB88-vdW": 1.14, "RPBE": 1.18}, "reaction_energy_eV": {"rev-vdW-DF2": 0.5, "r²SCAN+rVV10": 0.64, "optB88-vdW": 0.51, "RPBE": 0.13, "range": "0.51 eV, 115% of their mean size (0.14 eV without RPBE)", "signs": "agree"}, "rates": {"about": "By transition-state theory, at kT/h over the highest in free energy of the top and the two sides, with no tunnelling, diffusion or count of equivalent paths. Where two fragments meet, a constant is per site, and is to be multiplied by both coverages. The adsorbate's atoms vibrate harmonically on a rigid slab, with imaginary modes and those under 50 cm⁻¹ raised to that, which understates the entropy of what is loosely bound.", "°C": [200, 300, 400], "forward": {"rev-vdW-DF2_zero_point_change_to_the_top_eV": 0.08, "rev-vdW-DF2_prefactor_over_the_top_at_300_°C_per_s": "3.6e+13", "log10_rate_constant_per_s": {"rev-vdW-DF2": [-0.3, 2.2, 3.9], "r²SCAN+rVV10": [-2.3, 0.6, 2.5], "optB88-vdW": [0.5, 2.8, 4.5], "RPBE": [0.0, 2.5, 4.2], "range": [2.8, 2.2, 2.0], "range_without_RPBE": [2.8, 2.2, 2.0]}}, "backward": {"rev-vdW-DF2_zero_point_change_to_the_top_eV": -0.02, "rev-vdW-DF2_prefactor_over_the_top_at_300_°C_per_s": "8.1e+11", "log10_rate_constant_per_s": {"rev-vdW-DF2": [4.5, 5.8, 6.7], "r²SCAN+rVV10": [4.0, 5.4, 6.4], "optB88-vdW": [5.4, 6.6, 7.4], "RPBE": [0.9, 2.8, 4.2], "range": [4.5, 3.8, 3.2], "range_without_RPBE": [1.4, 1.2, 1.0]}}}, "in_rev-vdW-DF2": {"apart": {"RuO(OH)*": "Ru to 2 Ru and 2 Si; O to 1 Ru (×2)", "H*": "H to 1 Ru", "RuO*": "Ru to 2 Ru and 2 Si", "H2O*": "O to 1 Ru"}, "along_the_path": {"before": {"eV_against_the_top_on_the_structures_mesh": -0.49, "parting_Ru1–O2_Å": 2.25, "forming_O2–H5_Å": 0.98, "bonded": "Ru to 2 Ru and 1 Si; O to 1 Ru and 1 Si"}, "top": {"eV_against_the_top_on_the_structures_mesh": 0.0, "parting_Ru1–O2_Å": 2.83, "forming_O2–H5_Å": 0.98, "bonded": "Ru to 2 Ru and 1 Si; O to 1 Ru and 1 Si"}, "after": {"eV_against_the_top_on_the_structures_mesh": -0.07, "parting_Ru1–O2_Å": 3.39, "forming_O2–H5_Å": 0.98, "bonded": "Ru to 2 Ru and 1 Si; O to 1 Ru and 1 Si"}}, "at_the_top": {"bonds_to_the_slab_Å": {"Ru1–Si(s)": [2.16], "Ru1–Ru(s)": [2.57, 2.65], "O4–Si(s)": [1.76], "O4–Ru(s)": [2.12]}, "own_bonds_Å": {"O2–H3": 0.98, "Ru1–O4": 2.02, "O2–H5": 0.98}, "bader_charge_e": -1.37, "bader_charges_e": {"Ru1": -0.16, "O2": -1.12, "H3": 0.56, "O4": -1.2, "H5": 0.56}, "work_function_eV": {"clean": 5.14, "with_it": 4.3}, "d_band_centre_of_the_bonded_atoms_when_clean_eV": -1.33, "largest_move_of_a_slab_atom_Å": 0.4, "wavenumbers_cm-1": "89i 66 107 118 126 192 221 319 349 394 423 457 1538 3551 3673", "structure_Å": "Ru1 0.00 0.00 1.60; O2 1.53 -2.19 2.55; H3 1.42 -2.93 3.18; O4 -1.20 -1.61 1.43; H5 2.48 -1.98 2.53; Si(s) 0.97 -0.62 -0.23; Ru(s) -2.04 -0.36 -0.05; Ru(s) -0.22 1.93 -0.08; Si(s) -0.94 -2.83 0.18"}}, "run_times": ["a search for a fragment's poses with the learned potential PET-MAD (68 atoms): 511 s on 16 vCPUs (AMD EPYC).", "a search for a step's saddles with the learned potential PET-MAD (69 atoms): 3,057 s on 16 vCPUs (AMD EPYC).", "rev-vdW-DF2 search for a saddle and its ends in our DFT code, with the learned potential PET-MAD choosing the steps (69 atoms): 1,287 s on 16 vCPUs (AMD EPYC).", "rev-vdW-DF2 relaxation of a slab in our DFT code (64 atoms): 22 s on 16 vCPUs (AMD EPYC).", "rev-vdW-DF2 single point on a slab in our DFT code, with a search for lower electronic states, 3 runs (64 to 69 atoms): 13 to 277 s each on 16 vCPUs (AMD EPYC).", "r²SCAN+rVV10 single point on a slab in our DFT code, with a search for lower electronic states, 2 runs (64 to 69 atoms): 57 to 120 s each on 16 vCPUs (AMD EPYC).", "optB88-vdW single point on a slab in our DFT code, with a search for lower electronic states, 2 runs (64 to 69 atoms): 25 to 59 s each on 16 vCPUs (AMD EPYC).", "RPBE single point on a slab in our DFT code, with a search for lower electronic states, 2 runs (64 to 69 atoms): 15 to 30 s each on 16 vCPUs (AMD EPYC).", "searches for saddles and their ends with a learned potential, and not DFT (69 atoms): 16 s on one shared H100.", "rev-vdW-DF2 force constants of an adsorbate by finite differences in our DFT code (69 atoms): 446 s on 16 vCPUs (AMD EPYC)."]}